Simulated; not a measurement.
{"formula": "Ba2NiTeO6", "space_group": "R-3m", "property": "refractive index and optical absorption", "method": {"name": "r²SCAN+U by independent particles, moved to HSE06's gap, without excitons, local fields, phonons or spin–orbit coupling", "program": "dft", "known_error": "We have no test on magnets, and in our tests on 54 other crystals with direct gaps over 1.2 eV, it missed the refractive index measured below the gap by 3% on average."}, "notes": ["In a magnet one shift for all transitions is crude, and those within an ion's own shell, which colour many such crystals, are missing. If p, d or f levels of Te form a band edge, spin–orbit coupling mixes them, which can brighten a weak or forbidden transition, though not one that parity forbids.", "The onsets share the error of HSE06's gap. In our tests on 44 magnetic insulators of 3d metals, HSE06 missed the measured gap, mostly an edge of absorption, by 0.7 eV on average, and was usually too wide.", "The remaining notes are on the crystal's structure and ground state.", "In our tests on oxides of divalent Mn or Ni, the gap in r²SCAN with a U was mostly too narrow, by up to 1.8 eV.", "r²SCAN+U can choose the wrong magnetic order, or give one to a crystal that really has none."], "caution": "Some of these results are doubtful; see the notes after them.", "structure": {"cell": {"a": 5.815, "c": 28.67}, "sites": [["Ba", "6c", 0, 0, 0.1261], ["Ba", "6c", 0, 0, 0.2841], ["Ni", "6c", 0, 0, 0.4062], ["Te", "3a", 0, 0, 0], ["Te", "3b", 0, 0, 0.5], ["O", "18h", 0.1523, 0.8477, 0.4591], ["O", "18h", 0.1557, 0.8443, 0.0391]], "relaxed_in": "r²SCAN+U (U = 2.4 eV on Ni)", "starting_structure": "a measured one from the Crystallography Open Database"}, "values": {"refractive_index_at_long_wavelengths": 1.96, "electronic_permittivity": 3.82, "refractive_index_at_589_nm": 1.99, "refractive_index_at_589_nm_by_polarisation": {"across c": 1.98, "along c": 2.01}, "birefringence_at_long_wavelengths": 0.024, "birefringence_at_589_nm": 0.028, "abbe_number": 36, "onset_of_direct_absorption_at_1_per_μm_eV": 4.47, "onset_above_band_gap_eV": 0.16, "onset_of_direct_absorption_at_10_per_μm_eV": 4.98, "direct_absorption_at_589_nm_per_μm": 0, "efficiency_of_an_ideal_solar_cell_0.5_μm_thick_by_direct_absorption_percent": 0.0}, "ground_state": {"method": "r²SCAN+U", "program": "dft", "energy_above_hull_meV_per_atom": 0, "magnetic_order": "antiferromagnetic"}, "notes_on_the_results": {"notes": ["Every transition is moved up by 0.96 eV, which makes the least direct gap 4.31 eV, as in HSE06. That is also its band gap, to within 0.02 eV.", "The transition across r²SCAN+U's least direct gap is forbidden or nearly so: its Kane energy 2|p|²/m is under 0.01 eV. The first transition at that point whose mean Kane energy is 1 eV or more lies 0.48 eV higher.", "The polarisations' onsets lie close together: their spread, from where one reaches 1 per μm to where all do, is 0.06 eV.", "Up to 11 eV, the mean ε₂, smoothed, has peaks of 1.9 at 6.7 eV and 5.4 at 10.7 eV.", "The order of its spins splits polarisations that the given structure makes alike, so the spread of the onsets is unsure, and the birefringence may owe something to that order."]}, "run_times": {"this_property": ["HSE06 single point with band energies (40 atoms, 12 k-points, bands at 2 k-points, spin-polarised): 5.0 min on 32 vCPUs (AMD EPYC).", "r²SCAN+U single point with independent-particle optics, 2 runs (40 atoms, 100 k-points, spin-polarised): 3.0 min (1 k-point for the optics, 123 empty bands) and 44 min (180 empty bands) on 16 vCPUs.", "Together these used 15 vCPU-hours."]}}